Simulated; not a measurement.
{"formula": "Ba3Ni", "space_group": "Cmcm", "property": "plasma frequency and Fermi velocity", "method": {"name": "r²SCAN+rVV10", "program": "The DFT code and BoltzTraP2 26.3.1", "known_error": "In our tests on 28 metals, its plasma frequencies missed the measured ones by 13% in the median and were mostly too high, most of all in the magnets Fe and FeSn, at 1.7 and 2.6 times the measured."}, "notes": ["BoltzTraP2 interpolated the bands from 400 irreducible k-points. The sums over the Fermi surface are at 300 K, without spin–orbit coupling. The plasma frequency is Drude's, unscreened. All electrons are taken to have one mean free path λ, which isn't calculated. Correlations that make electrons heavier are left out.", "These are the figures of the magnetic order that is given, and can change much with that order."], "structure": {"cell": {"a": 4.211, "b": 14.582, "c": 11.265}, "sites": [["Ba", "4c", 0, 0.1042, 0.25], ["Ba", "8f", 0, 0.3563, 0.0816], ["Ni", "4c", 0, 0.7515, 0.25]], "relaxed_in": "r²SCAN+rVV10", "starting_structure": "a calculated one from the Alexandria database"}, "values": {"plasma_frequency_eV": 1.66, "rms_fermi_velocity_1e5_m_per_s": 2.46, "resistivity_times_mean_free_path_1e-16_ohm_m2": 46.3, "lowest_plasma_frequency_eV": 1.25, "highest_plasma_frequency_eV": 2.24, "resistivity_times_mean_free_path_along_best_axis_1e-16_ohm_m2": 25.4, "resistivity_times_mean_free_path_along_worst_axis_1e-16_ohm_m2": 79.7}, "ground_state": {"method": "r²SCAN+rVV10", "program": "dft", "energy_above_hull_meV_per_atom": null, "magnetic_order": "antiferromagnetic"}, "notes_on_the_results": {"notes": ["The plasma frequency is 2.24 eV along a, 1.29 along c and 1.25 along b, with a root mean square of 1.66. On their own k-mesh, these sums have 0.75 states per eV and atom at the Fermi level.", "The resistivity times λ is 25.4 × 10⁻¹⁶ Ω m² along a, 77.6 along c and 79.7 along b, with a harmonic mean of 46.3.", "The remaining notes are on the crystal's structure and ground state.", "The spin density's absolute value adds up to 1.39 μB per formula unit, and the moments within atomic spheres, without their signs, to 0.13. Before it's relaxed, this state lies 5.4 meV per atom below the one without spin, and 5.5 on a finer k-mesh. DFT often gives a metal weak moments that the real one lacks, so this one's may not be real.", "The lowest ferrimagnetic state lies 4.7 meV per atom above this one, with the full k-points and before either is relaxed.", "The energy above the hull has no value, since the competing phases weren't searched for spins that no one atom holds, which could lower them too."]}, "run_times": {"this_property": ["r²SCAN+rVV10 single point with band energies (16 atoms, 144 k-points, bands at 34 k-points, spin-polarised): 5.1 min on 4 vCPUs (Intel Xeon).", "r²SCAN+rVV10 single point with band energies, 6 runs (16 atoms, 144 k-points, spin-polarised): from 70 s (bands at 69 k-points) to 4.6 min (bands at 320 k-points) on 16 vCPUs (Intel Xeon), summing to 21 min.", "BoltzTraP2, band interpolation and Boltzmann transport, 4 runs (16 atoms, 24 bands): from 4 s (34 irreducible k-points) to 7 s (69 irreducible k-points) on 4 vCPUs, summing to 21 s.", "Together these used 6.1 vCPU-hours."]}}